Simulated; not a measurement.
{"formula": "CaAl2SiN4", "space_group": "Pmn2_1", "property": "phonon spectrum", "method": {"name": "harmonic phonons by finite displacements in r²SCAN", "program": "The DFT code for the forces and phonopy 4.13 for the interpolation, with our own scripts for the force constants and sums", "known_error": "In our tests of r²SCAN on insulators without moments, the highest optical frequency at Γ, without any longitudinal shift, was typically 1.3% from the measured one (91 crystals) and the entropy at 298 K 1.2% (62), with nine in ten within about 6 and 4%, but one soft polar mode was 30% too low."}, "notes": ["The force constants are from frozen waves at 8 distinct wavevectors, on a superlattice that is at least 10 Å across.", "The LO–TO splitting is from Born charges and ε∞ found by perturbation theory with r²SCAN.", "The optical frequencies at Γ are without the shift of the longitudinal modes.", "The sums over the modes are given whether or not the crystal survives to each temperature, and leave out anharmonicity and thermal expansion.", "An instability between the calculated wavevectors could be missed, as could a weak one to a uniform strain.", "The Debye temperature is that of a Debye spectrum with the same mean frequency, and can lie far from the usual one, which rests on the sound waves.", "The dispersion's lines are in the reciprocal axes of the conventional cell, and run from Γ up to the wave that doubles the primitive cell. A point with * is interpolated, which is least sure for the lowest branches, and can make a real mode imaginary. At ζ = 0 the longitudinal modes have their shift for that direction.", "Wavevectors q are in the reciprocal axes of the conventional cell.", "The remaining notes are on the crystal's structure and ground state.", "The gap in r²SCAN is typically 20 to 30% too narrow, by our tests."], "structure": {"cell": {"a": 6.695, "b": 5.359, "c": 5.097}, "sites": [["Ca", "2a", 0, 0.17, 0], ["Al", "4b", 0.2487, 0.3364, 0.4801], ["Si", "2a", 0, 0.8059, 0.4777], ["N", "2a", 0, 0.1369, 0.5259], ["N", "2a", 0, 0.7546, 0.1369], ["N", "4b", 0.2034, 0.656, 0.6167]], "relaxed_in": "r²SCAN", "starting_structure": "a calculated one from the Alexandria database"}, "values": {"has_imaginary_modes": false, "highest_frequency_cm-1": 971, "optical_frequencies_at_gamma_cm-1": [179, 182, 203, 234, 262, 263, 267, 304, 316, 316, 330, 378, 382, 393, 414, 416, 428, 445, 453, 467, 497, 501, 504, 522, 538, 538, 544, 576, 593, 605, 610, 660, 677, 682, 685, 705, 705, 736, 754, 793, 809, 850, 867, 873, 921], "highest_longitudinal_frequency_at_gamma_cm-1": 971, "frequencies_at_zone_boundary_cm-1": {"q = (0, 1/2, 0)": [106, 125, 145, 156, 175, 197, 219, 239, 249, 278, 309, 311, 325, 348, 351, 363, 369, 411, 417, 454, 454, 465, 473, 483, 486, 495, 509, 525, 550, 552, 574, 577, 589, 626, 654, 666, 704, 712, 715, 752, 784, 795, 802, 815, 851, 871, 913, 930], "q = (1/2, 1/2, 0)": [119, 119, 178, 178, 206, 206, 219, 219, 282, 282, 306, 306, 352, 352, 377, 377, 387, 387, 395, 395, 456, 456, 466, 466, 482, 482, 529, 529, 556, 556, 580, 580, 597, 597, 673, 673, 699, 699, 746, 746, 774, 774, 798, 798, 895, 895, 908, 908], "q = (0, 0, 1/2)": [131, 131, 153, 153, 182, 182, 244, 244, 268, 268, 298, 298, 325, 325, 351, 351, 354, 354, 449, 449, 456, 456, 466, 466, 514, 514, 533, 533, 576, 576, 582, 582, 614, 614, 648, 648, 714, 714, 724, 724, 741, 741, 861, 861, 862, 862, 918, 918], "q = (1/2, 0, 0)": [137, 137, 150, 150, 215, 215, 226, 226, 261, 261, 306, 306, 330, 330, 380, 380, 388, 388, 416, 416, 455, 455, 471, 471, 519, 519, 529, 529, 552, 552, 588, 588, 603, 603, 677, 677, 702, 702, 729, 729, 742, 742, 801, 801, 871, 871, 942, 942], "q = (1/2, 1/2, 1/2)": [152, 152, 178, 178, 219, 219, 256, 256, 277, 277, 303, 303, 310, 310, 320, 320, 410, 410, 424, 424, 445, 445, 460, 460, 480, 480, 511, 511, 545, 545, 602, 602, 617, 617, 690, 690, 706, 706, 719, 719, 774, 774, 851, 851, 883, 883, 902, 902], "q = (1/2, 0, 1/2)": [158, 158, 167, 167, 218, 218, 243, 243, 251, 251, 285, 285, 353, 353, 369, 369, 379, 379, 384, 384, 448, 448, 462, 462, 521, 521, 533, 533, 570, 570, 581, 581, 613, 613, 658, 658, 710, 710, 732, 732, 742, 742, 854, 854, 869, 869, 919, 919], "q = (0, 1/2, 1/2)": [160, 160, 168, 168, 199, 199, 267, 267, 274, 274, 292, 292, 310, 310, 314, 314, 370, 370, 425, 425, 457, 457, 472, 472, 490, 490, 505, 505, 579, 579, 582, 582, 650, 650, 668, 668, 705, 705, 719, 719, 770, 770, 860, 860, 861, 861, 913, 913]}, "dispersion_cm-1": {"(ζ, 0, 0)": {"ζ = 0": [0, 0, 0, 179, 181, 203, 234, 263, 264, 267, 303, 316, 316, 331, 378, 382, 393, 414, 421, 428, 445, 467, 487, 497, 501, 504, 536, 538, 538, 544, 577, 593, 605, 610, 675, 682, 685, 705, 705, 736, 745, 754, 793, 809, 867, 873, 921, 958], "ζ = 1/4*": [73, 75, 118, 184, 185, 213, 233, 241, 259, 273, 287, 313, 331, 354, 358, 377, 397, 405, 407, 426, 452, 464, 475, 486, 505, 514, 534, 537, 543, 550, 582, 595, 596, 608, 676, 678, 694, 705, 712, 736, 742, 750, 795, 807, 869, 873, 927, 953], "ζ = 1/2": [137, 137, 150, 150, 215, 215, 226, 226, 261, 261, 306, 306, 330, 330, 380, 380, 388, 388, 416, 416, 455, 455, 471, 471, 519, 519, 529, 529, 552, 552, 588, 588, 603, 603, 677, 677, 702, 702, 729, 729, 742, 742, 801, 801, 871, 871, 942, 942]}, "(0, ζ, 0)": {"ζ = 0": [0, 0, 0, 179, 181, 203, 234, 262, 263, 277, 303, 316, 322, 330, 378, 384, 393, 414, 416, 428, 446, 453, 467, 497, 501, 513, 522, 538, 538, 544, 576, 601, 610, 637, 660, 677, 682, 705, 705, 736, 747, 793, 809, 823, 850, 867, 873, 971], "ζ = 1/4*": [73, 83, 128, 173, 182, 201, 225, 240, 252, 265, 300, 311, 318, 320, 372, 391, 407, 411, 420, 436, 451, 461, 463, 486, 498, 508, 509, 526, 545, 550, 576, 584, 599, 632, 656, 668, 697, 709, 711, 741, 769, 793, 805, 820, 851, 872, 883, 957], "ζ = 1/2": [106, 125, 145, 156, 175, 197, 219, 239, 249, 278, 309, 311, 325, 348, 351, 363, 369, 411, 417, 454, 454, 465, 473, 483, 486, 495, 509, 525, 550, 552, 574, 577, 589, 626, 654, 666, 704, 712, 715, 752, 784, 795, 802, 815, 851, 871, 913, 930]}, "(0, 0, ζ)": {"ζ = 0": [0, 0, 0, 179, 181, 203, 234, 262, 267, 278, 304, 316, 316, 330, 378, 382, 393, 414, 416, 428, 445, 453, 492, 497, 502, 504, 522, 538, 544, 546, 576, 593, 605, 628, 660, 677, 682, 685, 705, 729, 754, 762, 809, 842, 850, 873, 921, 952], "ζ = 1/4*": [74, 94, 166, 170, 172, 182, 241, 246, 250, 263, 287, 298, 319, 336, 373, 374, 374, 391, 437, 444, 444, 461, 474, 485, 504, 513, 520, 541, 553, 568, 578, 581, 611, 623, 655, 660, 691, 698, 718, 730, 747, 754, 837, 851, 853, 870, 915, 941], "ζ = 1/2": [131, 131, 153, 153, 182, 182, 244, 244, 268, 268, 298, 298, 325, 325, 351, 351, 354, 354, 449, 449, 456, 456, 466, 466, 514, 514, 533, 533, 576, 576, 582, 582, 614, 614, 648, 648, 714, 714, 724, 724, 741, 741, 861, 861, 862, 862, 918, 918]}}, "density_of_states": {"bin_width_cm-1": 50, "percent_of_modes": [0, 1, 3, 6, 6, 8, 7, 6, 5, 10, 7, 8, 3, 6, 8, 4, 3, 5, 4, 0]}, "mean_frequency_cm-1": 499, "mean_frequency_by_element_cm-1": {"Ca": 252, "Al": 414, "Si": 524, "N": 597}, "debye_temperature_of_the_mean_frequency_K": 957, "widest_gap_cm-1": 0, "zero_point_energy_meV_per_atom": 92.8, "vibrational_free_energy_meV_per_atom": {"50 K": 93, "100 K": 92, "200 K": 88, "298 K": 79, "600 K": 19, "1000 K": -112}, "vibrational_entropy_J_per_K_mol_atoms": {"50 K": 0.3, "100 K": 1.7, "200 K": 6.6, "298 K": 11.9, "600 K": 25.3, "1000 K": 37.0}, "isochoric_heat_capacity_J_per_K_mol_atoms": {"50 K": 0.8, "100 K": 3.9, "200 K": 10.8, "298 K": 15.7, "600 K": 21.8, "1000 K": 23.7}, "isochoric_specific_heat_at_298_K_J_per_g_K": 0.706, "mean_on_site_force_constant_N_per_m": {"Ca": 184, "Al": 315, "Si": 541, "N": 330}, "rms_displacement_along_one_axis_at_298_K_Å": {"Ca": 0.073, "Al": 0.06, "Si": 0.054, "N": 0.065}, "rms_displacement_along_one_axis_at_0_K_Å": {"Ca": 0.045, "Al": 0.043, "Si": 0.039, "N": 0.05}, "rms_displacement_by_axis_at_298_K_Å": {"Ca": {"a": 0.065, "b": 0.079, "c": 0.073}, "Al": {"a": 0.061, "b": 0.06, "c": 0.058}, "Si": {"a": 0.053, "b": 0.056, "c": 0.053}, "N": {"a": 0.063, "b": 0.067, "c": 0.064}}}, "ground_state": {"method": "r²SCAN", "program": "dft", "energy_above_hull_meV_per_atom": 91, "magnetic_order": "none"}, "notes_on_the_results": {"notes": ["The zone's boundary is listed only where a wave doubles the cell. The softest mode there has 39% of its kinetic energy on Ca, 29% on N and 29% on Al, and moves the atoms mostly along a. Ca moves furthest.", "The spectrum has no gap wider than 6 cm⁻¹."]}, "run_times": {"this_property": ["r²SCAN single point, 29 runs (16 atoms, 64 k-points): 6 to 21 s each on 4 vCPUs, summing to 5.5 min.", "r²SCAN single point, 90 runs (32 atoms, 32 k-points): 5 to 18 s each on 16 vCPUs, summing to 13 min.", "r²SCAN DFPT permittivity and Born charges with their ground state (16 atoms, 54 k-points, further k-points of its own for the field's response): 9 s on 16 vCPUs (Intel Xeon).", "phonopy, phonon spectrum and thermal properties from given force constants (16 atoms): 3 s on 4 vCPUs (AMD EPYC).", "phonopy, phonon density of states from given force constants (16 atoms): 2 s on 4 vCPUs (AMD EPYC).", "phonopy, phonon dispersion from given force constants (16 atoms): 2 s on 4 vCPUs (AMD EPYC).", "Together these used 4.0 vCPU-hours."]}}